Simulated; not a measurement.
{"formula": "RbFeF4", "space_group": "Pbcm", "property": "band gap", "method": {"name": "HSE06, without phonons or spin–orbit coupling", "program": "dft", "known_error": "In our tests on 44 magnetic insulators of 3d metals, HSE06 missed the measured gap, mostly an edge of absorption, by 0.7 eV on average, and was usually too wide."}, "notes": ["Whether the gap is direct is judged in the zone of the magnetic cell, which is twice as large as the crystal's primitive cell and folds its bands.", "Excitations within a partly filled d shell can absorb light far below this gap.", "The remaining notes are on the crystal's structure and ground state.", "r²SCAN+U can choose the wrong magnetic order, or give one to a crystal that really has none."], "values": {"band_gap_eV": 4.88, "gap_type": "direct", "least_direct_gap_eV": 4.88, "sizes_of_the_largest_moments_within_atomic_spheres_μB": {"Fe": 4.05, "F": 0.12}}, "structure": {"cell": {"a": 6.206, "b": 7.67, "c": 7.715}, "sites": [["Rb", "4d", 0.4864, 0.2053, 0.25], ["Fe", "4a", 0, 0, 0], ["F", "4c", 0.0875, 0.25, 0], ["F", "4d", 0.069, 0.514, 0.25], ["F", "8e", 0.2873, 0.5568, 0.5463]], "relaxed_in": "r²SCAN+U (U = 2.5 eV on Fe)", "starting_structure": "a measured one from the Crystallography Open Database"}, "ground_state": {"method": "r²SCAN+U", "program": "dft", "energy_above_hull_meV_per_atom": 0, "band_gap_eV": 3.57, "magnetic_order": "antiferromagnetic"}, "run_times": {"this_property": ["HSE06 single point with band energies (48 atoms, 8 k-points, bands at 4 k-points, spin-polarised): 52 s on 32 vCPUs (AMD EPYC)."]}}